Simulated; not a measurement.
{"formula": "Ba2AuZn2", "space_group": "C2/m", "property": "relaxed structure and formation energy", "method": {"name": "r²SCAN", "program": "dft", "known_error": "On alloys and other crystals with few anions or none in our tests, it missed measured formation enthalpies by 0.05 eV per atom and volumes by 1.5% on average. Its competing phases and elements may have used any of our builds. Put on one zero, their energies agreed within 0.13 meV per atom in nine of ten, but about one magnetic run in fifty ended in another state."}, "notes": ["The values with spin–orbit coupling rest on a further run, with no atom moved. All the others leave it out.", "The hull is built from a list of measured and predicted phases of these elements, in the same method. Most of those were relaxed by a learned potential and then loosely by DFT, which in a few left the potential's cell as it was.", "In our tests the cohesive energies of 22 transition metals missed by 0.4 eV per atom on average, and a compound carries its elements' errors in proportion.", "The states at the Fermi level are averaged over about 0.1 eV.", "A label such as Ba1 counts that element's sites, in the structure's order.", "The formation energy is relative to bcc Ba, fcc Au and hcp Zn.", "Our list of phases has no other structure of this formula, so none was compared."], "values": {"formation_energy_eV_per_atom": -0.417, "energy_above_hull_meV_per_atom": 39, "cohesive_energy_eV_per_atom": 2.5, "band_gap_eV": 0.0, "states_at_fermi_level_per_eV_per_atom": 0.72, "unenhanced_sommerfeld_coefficient_mJ_per_K2_per_mol_of_atoms": 1.69, "density_g_per_cm3": 6.47, "volume_Å3_per_atom": 30.94, "magnetic_order": "none", "formation_energy_with_spin_orbit_eV_per_atom": -0.422, "band_gap_with_spin_orbit_eV": 0.0, "states_at_fermi_level_with_spin_orbit_per_eV_per_atom": 0.69, "dimensions_of_bonding": 3, "is_polar": false, "nearest_neighbours_Å": {"Zn–Zn": 2.63, "Au–Zn": 2.69, "Ba–Zn": 3.34, "Ba–Au": 3.39}, "neighbours": {"Ba1": "6 Zn at 3.34 to 3.61 Å, 2 Au at 3.39 Å and 6 Ba (3 at 4.25, 1 at 4.40 and 2 at 4.45 Å)", "Ba2": "4 Au (2 at 3.44, 1 at 3.53 and 1 at 3.59 Å), 7 Zn at 3.48 to 3.69 Å and 3 Ba (1 at 4.40 and 2 at 4.45 Å)", "Au": "3 Zn (2 at 2.69 and 1 at 2.75 Å) and 6 Ba at 3.39 to 3.59 Å", "Zn1": "1 Zn at 2.63 Å, 2 Au at 2.69 Å and 6 Ba at 3.41 to 3.53 Å", "Zn2": "1 Au at 2.75 Å, 1 Zn at 2.95 Å (Au–Zn–Zn 118°) and 7 Ba at 3.34 to 3.69 Å"}, "lowest_mixture_of_other_formulas": [{"formula": "Ba3Au2", "space_group": "R-3", "share_of_atoms": 0.5, "formation_energy_eV_per_atom": -0.657, "structure_is_from": "the Materials Project"}, {"formula": "BaZn5", "space_group": "Cmcm", "share_of_atoms": 0.429, "formation_energy_eV_per_atom": -0.26, "structure_is_from": "the Materials Project"}, {"formula": "Ba2Zn3", "space_group": "Immm", "share_of_atoms": 0.071, "formation_energy_eV_per_atom": -0.215, "structure_is_from": "Alexandria"}], "energy_above_that_mixture_meV_per_atom": 39}, "structure": {"cell": {"a": 12.067, "b": 4.588, "c": 12.373, "beta": 115.4}, "sites": [["Ba", "4i", 0.0946, 0, 0.3893], ["Ba", "4i", 0.2973, 0, 0.8587], ["Au", "4i", 0.4291, 0, 0.18], ["Zn", "4i", 0.0389, 0, 0.9157], ["Zn", "4i", 0.3911, 0, 0.384]], "relaxed_in": "r²SCAN", "before_relaxation": {"source": "a calculated one from the Alexandria database", "space_group": "C2/m", "cell": {"a": 12.115, "b": 4.7, "c": 12.426, "beta": 116.2}, "sites": [["Ba", "4i", 0.0952, 0, 0.3895], ["Ba", "4i", 0.2983, 0, 0.8583], ["Au", "4i", 0.4286, 0, 0.1795], ["Zn", "4i", 0.0405, 0, 0.9161], ["Zn", "4i", 0.3908, 0, 0.3844]]}}, "notes_on_the_results": {"notes": ["DFT reaches this structure both by itself and after a learned potential has taken the relaxation's first steps. No distortion of lower symmetry was looked for, except any that an order of spins or orbitals brings, so the crystal may be unstable against one.", "No lower state came from starting with parallel or opposed spins."]}, "run_times": {"relaxation_and_ground_state": ["The learned potential PET-MAD, first guess at the structure, which DFT may not use (10 atoms): 13 s on 4 vCPUs (AMD EPYC).", "r²SCAN single point, 3 runs (10 atoms): from 17 s (120 k-points, light settings) to 42 s (36 k-points, spin-polarised) on 4 vCPUs (AMD EPYC), summing to 85 s.", "r²SCAN single point, 9 runs: from 13 s (10 atoms, 120 k-points, spin-polarised, light settings) to 37 s (20 atoms, 60 k-points, spin-polarised, light settings) on 16 vCPUs (AMD EPYC), summing to 3.0 min.", "r²SCAN relaxation, 2 runs (10 atoms): 10 s (64 k-points, 4 steps) and 23 s (135 k-points, 8 steps) on 16 vCPUs (AMD EPYC).", "r²SCAN single point with band energies (10 atoms, 180 k-points, bands at 218 k-points): 25 s on 16 vCPUs (AMD EPYC).", "r²SCAN single point with density of states (10 atoms, 100 k-points, 800-point k-mesh for the density of states): 25 s on 16 vCPUs (AMD EPYC).", "r²SCAN+SOC single point with density of states (10 atoms, 100 k-points, 800-point k-mesh for the density of states): 75 s on 16 vCPUs (AMD EPYC).", "Together these used 96 vCPU-minutes."]}}